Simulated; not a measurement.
{"formula": "Ca3Pt7Al2", "space_group": "R-3m", "property": "relaxed structure and formation energy", "method": {"name": "r²SCAN", "program": "our DFT code", "known_error": "On alloys and other crystals with few anions or none in our tests, it missed measured formation enthalpies by 0.05 eV per atom and volumes by 1.5% on average. Its competing phases and elements may have used any of our builds. Put on one zero, their energies agreed within 0.13 meV per atom in nine of ten, but about one magnetic run in fifty ended in another state."}, "notes": ["A learned potential took the relaxation's first steps, and DFT finished it. No distortion of lower symmetry was looked for, except any that an order of spins or orbitals brings, so the crystal may be unstable against one.", "The values with spin–orbit coupling rest on a further run, with no atom moved. All the others leave it out. In our tests on six compounds, our DFT code and VASP differed by 0.01 eV per atom on average in the coupling's effect on the formation energy.", "The hull is built from a list of measured and predicted phases of these elements, in the same method. Most of those were relaxed by a learned potential and then loosely by DFT, which in a few left the potential's cell as it was.", "In our tests the cohesive energies of 22 transition metals missed by 0.4 eV per atom on average, and a compound carries its elements' errors in proportion.", "The states at the Fermi level are averaged over about 0.1 eV.", "A label such as Ca1 counts that element's sites, in the structure's order.", "The formation energy is relative to fcc Ca, fcc Pt and fcc Al.", "Our list of phases has no other structure of this formula, so none was compared."], "structure": {"cell": {"a": 5.528, "c": 24.8}, "sites": [["Ca", "3a", 0, 0, 0], ["Ca", "6c", 0, 0, 0.1401], ["Pt", "3b", 0, 0, 0.5], ["Pt", "18h", 0.166, 0.834, 0.2558], ["Al", "6c", 0, 0, 0.3338]], "relaxed_in": "r²SCAN", "before_relaxation": {"source": "a guess, made by putting other elements into another crystal's structure, and relaxing or resizing it with learned potentials", "space_group": "R-3m", "cell": {"a": 5.527, "c": 24.928}, "sites": [["Ca", "3a", 0, 0, 0], ["Ca", "6c", 0, 0, 0.1408], ["Pt", "3b", 0, 0, 0.5], ["Pt", "18h", 0.1659, 0.8341, 0.2558], ["Al", "6c", 0, 0, 0.3337]]}}, "values": {"formation_energy_eV_per_atom": -1.07, "energy_above_hull_meV_per_atom": 5, "cohesive_energy_eV_per_atom": 5.5, "band_gap_eV": 0.0, "states_at_fermi_level_per_eV_per_atom": 0.38, "unenhanced_sommerfeld_coefficient_mJ_per_K2_per_mol_of_atoms": 0.9, "density_g_per_cm3": 11.69, "volume_Å3_per_atom": 18.23, "magnetic_order": "none", "formation_energy_with_spin_orbit_eV_per_atom": -1.043, "band_gap_with_spin_orbit_eV": 0.0, "states_at_fermi_level_with_spin_orbit_per_eV_per_atom": 0.4, "dimensions_of_bonding": 3, "is_polar": false, "nearest_neighbours_Å": {"Pt–Al": 2.49, "Pt–Pt": 2.73, "Ca–Pt": 3.17, "Ca–Al": 3.19}, "neighbours": {"Ca1": "6 Al at 3.19 Å, 12 Pt at 3.37 Å and 2 Ca at 3.47 Å", "Ca2": "12 Pt (6 at 3.17, 3 at 3.26 and 3 at 3.28 Å) and 4 Ca (3 at 3.45 and 1 at 3.47 Å)", "Pt1": "6 Pt at 2.73 Å and 6 Ca at 3.26 Å [icosahedron]", "Pt2": "2 Al at 2.49 and 2.50 Å, 5 Pt (1 at 2.73, 2 at 2.75 and 2 at 2.78 Å) and 5 Ca (2 at 3.17, 1 at 3.28 and 2 at 3.37 Å)", "Al": "6 Pt (3 at 2.49 and 3 at 2.50 Å), 3 Ca at 3.19 Å and 3 Al at 3.19 Å"}, "lowest_mixture_of_other_formulas": [{"formula": "CaPt2", "space_group": "Fd-3m", "share_of_atoms": 0.5, "formation_energy_eV_per_atom": -1.024, "structure_is_from": "the Materials Project"}, {"formula": "CaPt2Al", "space_group": "R-3m", "share_of_atoms": 0.333, "formation_energy_eV_per_atom": -1.134, "structure_is_from": "our own calculations"}, {"formula": "PtAl", "space_group": "P2_13", "share_of_atoms": 0.167, "formation_energy_eV_per_atom": -1.11, "structure_is_from": "the Materials Project"}], "energy_above_that_mixture_meV_per_atom": 5}, "notes_on_the_results": {"notes": ["The relaxed crystal is itself among the listed phases, one built by analogy with a form of Ca₃Ni₇Al₂.", "No lower state came from starting with parallel spins."]}, "run_times": {"relaxation_and_ground_state": ["The learned potential PET-MAD, first guess at the structure, which DFT may not use (12 atoms): 26 s on 4 vCPUs (AMD EPYC).", "Our DFT code, r²SCAN single point, 5 runs (12 atoms): from 9 s (49 k-points, spin-polarised) to 22 s (500 k-points) on 4 vCPUs (AMD EPYC), summing to 79 s.", "Our DFT code, r²SCAN relaxation (12 atoms, 196 k-points, 4 steps): 7 s on 16 vCPUs (AMD EPYC).", "Our DFT code, r²SCAN single point with band energies (12 atoms, 196 k-points, bands at 150 k-points): 15 s on 16 vCPUs (AMD EPYC).", "Our DFT code, r²SCAN single point with density of states (12 atoms, 108 k-points, 864-point k-mesh for the density of states): 12 s on 16 vCPUs (AMD EPYC).", "Our DFT code, r²SCAN+SOC single point with density of states (12 atoms, 108 k-points, 864-point k-mesh for the density of states): 28 s on 16 vCPUs (AMD EPYC).", "Together these used 24 vCPU-minutes."]}}